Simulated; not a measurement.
{"film": "amorphous InGaZnO₄ (cooled at 270 K/ps)", "defect": "none", "method": "Plane-wave PAW DFT in VASP 6.6.1, with the potentials In_d, Ga_d_GW, Zn, O and H, at 450 eV, in a periodic amorphous cell of about 72 metal atoms, made self-consistent at the one k-point (¼, ¼, ¼). Each run begins with a rough one in PBEsol, which in a charged cell gives a BRMIX warning, as it starts from neutral atoms. Every run is a single point at a structure that r²SCAN relaxed in our DFT code, in a cell that a learned potential had quenched. r²SCAN and LAK are meta-GGAs, and HSE06 is a screened hybrid. A quadrupole coupling, as NMR sees it, is C_Q = eQV_zz/h, where V_zz is the largest principal value in size of the electric field gradient at the nucleus, with the atoms at rest and no spin. η is that tensor's asymmetry, from 0 to 1, and near 1 the sign of C_Q means little. Q is 2.85783 for ²H, −25.58 for ¹⁷O, 772 for ¹¹⁵In, 107 for ⁷¹Ga and 122 for ⁶⁷Zn, in mb (Pyykkö, Mol. Phys. 116, 1328, 2018), the last good to 8%. The cores are frozen, so their polarisation is left out. Semicore r²SCAN frees the s and p shells under the metals' d shells, with their _sv_GW potentials at 520 eV. In, Ga and Zn count as bonded to O within 2.65, 2.35 and 2.5 Å, and to H within 2.45, 2.2 and 2.25, and H to O within 1.3.", "film's_making": "The film is modelled by 8 cubic, periodic and stoichiometric cells of 168 atoms, with no surface and no hydrogen of their own. A learned potential cooled each from a melt, at 270 K/ps from 1,900 to 700 K, at no pressure. r²SCAN relaxed the cells to zero pressure, though a cube keeps a shear stress of about 1 GPa, and aged them: it put a vacancy (neutral, and +2) or a proton at each O, or a hydride beside each metal atom, relaxed, undid that and relaxed again, and kept any form that was over 0.04 eV lower with no O–O or metal–metal bond. A wider search can still find lower ones. A sputtered or ALD film isn't made so, and its structure may differ.", "known_errors": "Against PySCF's r²SCAN with all electrons in 11 small molecules, the gradients at In, Ga and Zn were on average 10 to 12% too small with the usual potentials, and 2 to 4% with semicore ones, which free the next s and p shells. With either they were about 4% too small at O, and 3% too large at H. In four cells of amorphous InGaZnO₄, semicore potentials raised In's by 10%, Ga's by 9% and Zn's by 4%. No value here is corrected for that. In five defects' cells with the usual potentials, a cutoff of 600 eV or four k-points moved an element's in r²SCAN by under 1% on average. No larger cell was tried, and no second code has repeated a film.", "lab_check": "Against seven measured couplings of Zn, Ga and O in crystalline oxides and hydroxides, r²SCAN's median miss was 20%, which misses our bar of 15%, LAK's 20% and HSE06's 18%. r²SCAN's were 20 to 26% too small at three Ga, 43% at the one Zn, and up to 17% too large at three O. With semicore potentials, which we tried afterwards, its median miss was 18%. We found none at In or H, or in a film.", "series": "Quadrupole couplings: perfect cells of amorphous InGaZnO₄ (cooled at 270 K/ps)", "cell": {"name": "cell 6", "atoms": "In24 Ga24 Zn24 O96", "side_Å": 12.91, "film's_density_g/cm³": 5.75}, "¹¹⁵In": {"columns": "the atom (and its neighbours), its shortest and longest bonds in Å, C_Q in MHz in r²SCAN, LAK, HSE06 and semicore r²SCAN, and η in r²SCAN", "rows": ["0 (5 O) 2.05 2.32 -253 -251 -268 -279 0.72", "1 (6 O) 2.10 2.57 154 151 163 170 0.86", "2 (5 O) 2.03 2.27 -238 -236 -254 -264 0.29", "3 (6 O) 2.08 2.33 147 145 154 167 0.86", "4 (6 O) 2.12 2.38 -222 -220 -233 -231 0.69", "5 (6 O) 2.12 2.22 -106 -104 -113 -118 0.47", "6 (6 O) 2.09 2.35 214 211 223 231 0.42", "7 (6 O) 2.10 2.45 -238 -238 -253 -264 0.35", "8 (5 O) 2.04 2.41 238 235 251 246 0.76", "9 (5 O) 2.07 2.20 354 352 373 385 0.13", "10 (6 O) 2.09 2.34 263 260 275 280 0.26", "11 (5 O) 2.02 2.23 -283 -281 -301 -311 0.44", "12 (6 O) 2.09 2.38 190 187 200 206 0.76", "13 (6 O) 2.08 2.37 208 206 219 238 0.42", "14 (5 O) 2.02 2.32 216 215 227 211 0.51", "15 (6 O) 2.08 2.40 188 187 196 220 0.95", "16 (4 O) 2.02 2.10 217 214 228 231 0.20", "17 (5 O) 2.07 2.32 -283 -279 -297 -314 0.70", "18 (5 O) 2.04 2.25 214 210 227 240 0.73", "19 (6 O) 2.07 2.35 275 272 287 306 0.53", "20 (6 O) 2.12 2.46 225 221 238 249 0.37", "21 (5 O) 2.09 2.20 175 172 183 191 0.63", "22 (5 O) 2.00 2.48 366 361 386 384 0.13", "23 (6 O) 2.05 2.32 180 178 192 184 0.83"], "mean_size_of_C_Q_MHz": {"all": {"r²SCAN": 227, "LAK": 224, "HSE06": 239, "semicore r²SCAN": 247}, "the 10 with 5 O": {"r²SCAN": 262, "LAK": 259, "HSE06": 277, "semicore r²SCAN": 282}, "the 13 with 6 O": {"r²SCAN": 201, "LAK": 198, "HSE06": 211, "semicore r²SCAN": 220}}}, "⁷¹Ga": {"columns": "the atom (and its neighbours), its shortest and longest bonds in Å, C_Q in MHz in r²SCAN, LAK, HSE06 and semicore r²SCAN, and η in r²SCAN", "rows": ["24 (4 O) 1.82 1.86 12.0 11.9 12.2 13.0 0.42", "25 (4 O) 1.81 1.88 14.4 14.3 15.0 15.5 0.68", "26 (4 O) 1.82 1.90 20.6 20.7 21.3 22.6 0.39", "27 (4 O) 1.82 1.91 -24.5 -24.5 -25.9 -27.1 0.27", "28 (6 O) 1.91 2.19 -5.7 -5.7 -5.8 -6.0 0.66", "29 (4 O) 1.81 1.93 17.4 17.5 18.2 18.6 0.64", "30 (5 O) 1.82 2.15 -17.4 -17.6 -18.1 -18.3 0.61", "31 (4 O) 1.81 1.91 18.4 18.5 19.1 20.0 0.66", "32 (4 O) 1.82 1.89 18.6 18.5 19.3 20.2 0.60", "33 (4 O) 1.84 1.85 10.7 10.5 10.9 11.4 0.19", "34 (4 O) 1.81 1.86 15.3 15.3 15.9 16.6 0.36", "35 (5 O) 1.84 2.11 15.2 15.7 15.9 15.9 0.91", "36 (4 O) 1.84 1.91 13.6 13.6 14.2 14.4 0.77", "37 (4 O) 1.84 1.85 18.9 18.8 19.5 20.8 0.49", "38 (5 O) 1.89 1.99 -11.1 11.3 -11.6 12.6 0.99", "39 (4 O) 1.81 1.90 -12.3 -12.3 -12.7 -13.5 0.30", "40 (4 O) 1.82 1.89 31.4 31.3 32.4 34.1 0.29", "41 (5 O) 1.90 2.10 -15.4 -15.6 -16.0 -17.0 0.62", "42 (4 O) 1.82 1.90 -19.2 -19.2 -20.2 -21.1 0.46", "43 (4 O) 1.85 1.89 21.4 21.4 22.0 23.2 0.46", "44 (5 O) 1.90 2.02 18.3 18.4 19.0 20.1 0.65", "45 (4 O) 1.80 1.89 21.0 20.9 22.0 22.2 0.63", "46 (4 O) 1.82 1.89 10.8 10.8 11.4 11.9 0.30", "47 (4 O) 1.81 1.91 12.6 12.5 13.1 13.5 0.52"], "mean_size_of_C_Q_MHz": {"all": {"r²SCAN": 16.5, "LAK": 16.5, "HSE06": 17.2, "semicore r²SCAN": 17.9}, "the 18 with 4 O": {"r²SCAN": 17.4, "LAK": 17.4, "HSE06": 18.1, "semicore r²SCAN": 18.9}, "the 5 with 5 O": {"r²SCAN": 15.5, "LAK": 15.7, "HSE06": 16.1, "semicore r²SCAN": 16.8}}}, "⁶⁷Zn": {"columns": "the atom (and its neighbours), its shortest and longest bonds in Å, C_Q in MHz in r²SCAN, LAK, HSE06 and semicore r²SCAN, and η in r²SCAN", "rows": ["48 (4 O) 1.92 2.14 23.6 24.0 24.3 24.0 0.72", "49 (4 O) 1.91 2.00 -21.6 -21.9 -22.9 -22.5 0.54", "50 (4 O) 1.90 2.08 28.4 29.0 28.8 29.3 0.94", "51 (4 O) 1.89 2.08 34.2 34.6 -35.6 35.9 0.98", "52 (5 O) 1.98 2.33 33.4 34.3 33.6 35.0 0.27", "53 (4 O) 1.93 2.06 39.4 40.2 39.6 41.0 0.20", "54 (4 O) 1.89 2.15 -29.4 -29.8 -30.8 -30.5 0.81", "55 (5 O) 1.97 2.12 -6.1 -6.1 -6.3 5.9 0.96", "56 (4 O) 1.92 2.04 29.5 30.0 29.7 30.4 0.18", "57 (4 O) 1.96 2.01 24.5 24.9 24.8 25.8 0.60", "58 (4 O) 1.91 2.03 13.7 13.8 14.0 14.2 0.69", "59 (4 O) 1.90 2.12 24.6 25.0 24.9 25.6 0.94", "60 (4 O) 1.94 2.02 -18.3 -18.6 -19.1 -18.5 0.92", "61 (3 O) 1.88 1.94 48.5 49.3 49.3 50.9 0.54", "62 (4 O) 1.91 2.08 18.8 19.0 -19.5 19.2 0.99", "63 (4 O) 1.90 2.04 18.5 18.8 19.0 18.0 0.54", "64 (5 O) 2.00 2.43 21.2 22.0 21.6 22.3 0.80", "65 (4 O) 1.88 2.16 35.4 35.9 36.3 35.5 0.64", "66 (4 O) 1.91 2.07 -14.8 -15.1 -15.1 -15.7 0.78", "67 (4 O) 1.87 2.12 -31.5 -31.7 -33.4 -32.3 0.90", "68 (4 O) 1.95 1.98 8.2 8.2 8.2 8.7 0.68", "69 (5 O) 1.95 2.13 27.0 27.4 26.8 28.6 0.35", "70 (4 O) 1.93 2.12 24.9 25.3 25.4 25.4 0.38", "71 (4 O) 1.89 2.03 -19.6 -19.9 -20.8 -21.2 0.80"], "mean_size_of_C_Q_MHz": {"all": {"r²SCAN": 24.8, "LAK": 25.2, "HSE06": 25.4, "semicore r²SCAN": 25.7}, "the 19 with 4 O": {"r²SCAN": 24.1, "LAK": 24.5, "HSE06": 24.9, "semicore r²SCAN": 24.9}, "the 4 with 5 O": {"r²SCAN": 21.9, "LAK": 22.4, "HSE06": 22.1, "semicore r²SCAN": 22.9}}}, "¹⁷O": {"columns": "the atom (and its neighbours), its shortest and longest bonds in Å, C_Q in MHz in r²SCAN, LAK, HSE06 and semicore r²SCAN, and η in r²SCAN", "rows": ["72 (In2Ga) 1.82 2.12 5.46 5.02 5.73 5.46 0.29", "73 (In2Zn2) 1.90 2.28 1.34 1.29 1.33 1.32 0.80", "74 (InGaZn) 1.81 2.14 -4.02 -3.78 -4.22 -4.03 0.81", "75 (In3Zn) 2.00 2.22 -1.91 -1.70 -2.09 -1.90 0.90", "76 (InGaZn2) 1.86 2.22 3.94 3.79 4.04 3.94 0.51", "77 (Ga2) 1.82 1.85 4.62 -4.36 4.83 4.64 1.00", "78 (In2Ga) 1.84 2.17 4.82 4.51 5.01 4.81 0.19", "79 (In3Zn) 1.96 2.37 4.07 3.82 4.27 4.06 0.43", "80 (In2Zn) 1.93 2.13 3.71 3.45 3.86 3.71 0.48", "81 (InGa2) 1.86 2.12 5.53 5.15 5.77 5.54 0.52", "82 (InZn3) 1.93 2.34 2.70 2.56 2.70 2.67 0.36", "83 (Ga3) 1.82 1.99 5.75 5.39 5.94 5.77 0.62", "84 (InGa2) 1.82 2.09 5.27 4.87 5.51 5.29 0.70", "85 (In2Ga) 1.84 2.29 5.91 5.61 6.10 5.92 0.63", "86 (InGa2) 1.85 2.09 6.08 5.69 6.31 6.09 0.47", "87 (In2Ga) 1.81 2.14 4.77 4.42 4.99 4.77 0.33", "88 (In2Zn2) 1.96 2.20 3.43 3.22 3.62 3.43 0.75", "89 (In3Zn) 2.04 2.23 -3.60 -3.38 -3.80 -3.57 0.64", "90 (In2GaZn) 1.85 2.57 2.10 2.10 2.16 2.10 0.83", "91 (In2Ga) 1.84 2.22 6.02 5.64 6.27 6.01 0.45", "92 (In3) 2.02 2.11 4.62 4.29 4.83 4.61 0.45", "93 (GaZn3) 1.87 2.43 -3.46 -3.28 -3.62 -3.47 0.59", "94 (In3Zn) 1.98 2.41 -2.41 -2.24 -2.60 -2.40 0.88", "95 (Ga2Zn) 1.85 1.94 5.09 4.86 5.19 5.09 0.37", "96 (Zn4) 1.89 2.10 -1.60 -1.66 -1.56 -1.60 0.61", "97 (InGaZn) 1.82 2.21 5.50 5.10 5.71 5.51 0.17", "98 (InGa2) 1.86 2.14 4.72 4.44 4.92 4.73 0.54", "99 (InGaZn2) 1.89 2.22 3.04 3.02 3.10 3.04 0.65", "100 (In2GaZn) 1.83 2.27 -1.54 -1.50 -1.58 -1.55 0.85", "101 (Ga3) 1.85 1.98 4.82 4.54 4.95 4.83 0.49", "102 (InGa2Zn) 1.87 2.32 -3.53 -3.37 -3.70 -3.55 0.59", "103 (InGaZn2) 1.90 2.15 4.17 3.92 4.36 4.17 0.52", "104 (InGa2Zn) 1.91 2.15 -2.58 -2.49 -2.70 -2.59 0.54", "105 (GaZn2) 1.89 1.96 5.38 5.10 5.52 5.39 0.73", "106 (In3Ga) 1.91 2.27 -2.69 -2.65 -2.70 -2.71 0.90", "107 (InGaZn) 1.81 2.07 5.14 4.68 5.40 5.15 0.46", "108 (In2Zn) 1.96 2.13 5.64 5.21 5.93 5.63 0.87", "109 (In3Zn) 2.05 2.45 2.37 2.22 2.50 2.36 0.64", "110 (Ga2Zn2) 1.84 2.33 2.97 2.78 3.09 2.97 0.46", "111 (InGaZn) 1.82 2.02 5.57 5.20 5.79 5.57 0.23", "112 (InGaZn2) 1.86 2.29 -3.21 -3.09 -3.35 -3.22 0.13", "113 (InGaZn2) 1.93 2.19 -2.89 -2.74 -3.06 -2.87 0.12", "114 (In2Zn) 1.92 2.12 3.11 2.81 3.31 3.12 0.78", "115 (In2Zn) 1.93 2.08 4.90 4.54 5.15 4.89 0.40", "116 (In2Ga2) 1.85 2.48 -2.02 -1.80 -2.18 -2.04 0.70", "117 (Ga3) 1.85 1.99 3.86 3.69 3.98 3.87 0.55", "118 (In2Ga) 1.82 2.32 -4.88 -4.68 -5.02 -4.86 0.91", "119 (GaZn2) 1.91 2.01 -2.99 -2.86 -3.11 -2.99 0.92", "120 (In2GaZn) 1.83 2.23 2.99 2.88 3.07 3.00 0.92", "121 (In2Zn2) 1.94 2.18 2.50 2.41 2.54 2.49 0.61", "122 (In2Zn2) 2.06 2.21 4.62 4.29 4.88 4.62 0.76", "123 (In3Ga) 1.89 2.38 -2.46 -2.37 -2.49 -2.46 0.69", "124 (InGaZn) 1.82 2.04 5.24 4.83 5.48 5.24 0.27", "125 (InGa2Zn) 1.98 2.16 3.84 3.55 4.06 3.84 0.94", "126 (In3Ga) 1.89 2.32 -4.19 -4.07 -4.28 -4.19 0.13", "127 (In3Ga) 1.90 2.46 2.21 2.11 2.32 2.19 0.23", "128 (In3Zn) 2.07 2.24 -3.19 -3.03 -3.36 -3.18 0.41", "129 (In2GaZn) 1.98 2.34 1.44 1.33 1.47 1.42 0.88", "130 (InGaZn) 1.82 2.11 5.43 5.05 5.63 5.43 0.34", "131 (In2GaZn) 1.83 2.40 2.47 2.35 2.56 2.47 0.85", "132 (InGa2) 1.83 2.17 4.43 4.14 4.61 4.45 0.55", "133 (Ga2Zn) 1.84 1.94 5.52 5.13 5.72 5.53 0.33", "134 (Ga2Zn) 1.86 1.92 4.47 4.15 4.67 4.47 0.43", "135 (InGa2) 1.83 2.38 5.77 5.41 6.01 5.79 0.58", "136 (InGa2) 1.89 2.14 5.35 4.95 5.61 5.36 0.21", "137 (Ga2Zn) 1.81 1.97 5.26 4.97 5.42 5.27 0.32", "138 (In2Ga) 1.89 2.22 4.37 4.00 4.64 4.38 0.95", "139 (Ga2Zn2) 1.99 2.19 2.38 2.29 2.46 2.39 0.89", "140 (Ga2Zn2) 1.84 2.04 -3.18 -3.06 -3.31 -3.19 0.47", "141 (In2Zn2) 1.99 2.12 -2.62 -2.47 -2.76 -2.62 0.96", "142 (InZn2) 1.89 2.08 4.48 4.12 4.69 4.49 0.65", "143 (InGa2) 1.81 2.15 -4.40 -4.19 -4.54 -4.42 0.82", "144 (InGa2Zn) 1.89 2.27 1.79 1.63 1.92 1.78 0.69", "145 (Ga2Zn) 1.81 1.94 4.17 3.89 4.33 4.19 0.56", "146 (InGa2Zn) 1.88 2.28 3.45 3.33 3.54 3.45 0.76", "147 (In3Zn) 1.88 2.33 2.39 2.25 2.48 2.39 0.47", "148 (In2Ga) 2.01 2.23 1.54 1.43 1.70 1.53 0.59", "149 (In3) 2.06 2.12 4.10 3.69 4.37 4.09 0.08", "150 (InGaZn2) 1.98 2.15 -2.75 -2.71 -2.75 -2.74 0.12", "151 (In4) 2.13 2.35 -2.19 -2.05 -2.29 -2.19 0.68", "152 (InZn2) 1.87 2.05 3.83 3.52 3.99 3.84 0.39", "153 (InZn3) 1.97 2.11 1.57 1.55 1.60 1.57 0.56", "154 (Ga2Zn) 1.84 2.08 -3.94 -3.72 -4.14 -3.96 0.98", "155 (InGaZn) 1.84 2.08 4.36 4.10 4.49 4.36 0.33", "156 (InGaZn) 1.80 2.13 4.36 4.09 4.47 4.36 0.07", "157 (InGa2) 1.82 2.17 4.79 4.47 5.00 4.81 0.72", "158 (In2Zn2) 1.90 2.28 -3.85 -3.66 -4.08 -3.83 0.27", "159 (Ga3) 1.85 1.90 5.53 5.15 5.75 5.55 0.12", "160 (In2Ga2) 1.88 2.35 3.53 3.25 3.74 3.54 0.51", "161 (Ga2Zn) 1.84 2.03 5.32 4.98 5.50 5.34 0.28", "162 (InGaZn) 1.81 2.08 4.95 4.61 5.16 4.95 0.15", "163 (GaZn3) 1.88 2.03 2.18 1.99 2.26 2.18 0.33", "164 (In2Zn2) 1.98 2.25 -2.41 -2.32 -2.53 -2.41 0.77", "165 (In2Zn) 1.99 2.10 3.60 3.21 3.85 3.60 0.35", "166 (InZn3) 1.96 2.22 -3.46 -3.24 -3.64 -3.45 0.93", "167 (InGaZn2) 1.89 2.17 1.80 1.71 1.93 1.82 0.20"], "mean_size_of_C_Q_MHz": {"all": {"r²SCAN": 3.8, "LAK": 3.56, "HSE06": 3.95, "semicore r²SCAN": 3.8}, "the 48 with 3 metals": {"r²SCAN": 4.77, "LAK": 4.44, "HSE06": 4.96, "semicore r²SCAN": 4.77}, "the 47 with 4 metals": {"r²SCAN": 2.79, "LAK": 2.65, "HSE06": 2.9, "semicore r²SCAN": 2.79}}}, "run_times": ["r²SCAN ground state, with core levels and field gradients, in VASP (168 atoms): 670 s on 16 vCPUs (Intel Xeon).", "LAK ground state, with core levels and field gradients, in VASP (168 atoms): 645 s on 16 vCPUs (Intel Xeon).", "HSE06 ground state, with core levels and field gradients, in VASP (168 atoms): 2,953 s on 16 vCPUs (Intel Xeon).", "semicore r²SCAN ground state, with core levels and field gradients, in VASP (168 atoms): 2,533 s on 16 vCPUs (Intel Xeon)."]}